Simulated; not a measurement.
{"formula": "Rb2Sc2ZrTe6", "space_group": "C2/m", "property": "relaxed structure and formation energy", "method": {"name": "r²SCAN+rVV10", "program": "dft"}, "notes": ["A learned potential took the relaxation's first steps, and DFT finished it. No distortion of lower symmetry was looked for, except any that an order of spins or orbitals brings, so the crystal may be unstable against one.", "The values with spin–orbit coupling rest on a further run, with no atom moved. All the others leave it out.", "The hull is built from a list of measured and predicted phases of these elements, in the same method. Most of those were relaxed by a learned potential and then loosely by DFT, which in a few left the potential's cell as it was.", "In our tests the cohesive energies of 22 transition metals missed by 0.4 eV per atom on average, and a compound carries its elements' errors in proportion.", "A label such as Te1 counts that element's sites, in the structure's order.", "The formation energy is relative to bcc Rb, hcp Sc (ferromagnetic in r²SCAN+rVV10, unlike the real metal; the moments lower that metal by about 40 meV per Sc atom), ω-Zr (lower in r²SCAN+rVV10 than its usual form) and trigonal Te.", "Our list of phases has no other structure of this formula, so none was compared.", "Without spin–orbit coupling, a narrow gap in r²SCAN+rVV10 of a compound of Sb, Te, Hg or Tl can be too wide as well as too narrow.", "With spin–orbit coupling a gap in r²SCAN+rVV10 is usually too narrow, so it needn't be nearer the real one than the gap without."], "caution": "Some of these results are doubtful; see the notes after them.", "structure": {"cell": {"a": 7.237, "b": 12.542, "c": 8.975, "beta": 105.73}, "sites": [["Rb", "4g", 0, 0.1665, 0], ["Sc", "4h", 0, 0.3319, 0.5], ["Zr", "2c", 0, 0, 0.5], ["Te", "4i", 0.2705, 0, 0.3084], ["Te", "8j", 0.2326, 0.1642, 0.6929]], "relaxed_in": "r²SCAN+rVV10", "before_relaxation": {"source": "a calculated one from the Alexandria database", "space_group": "C2/m", "cell": {"a": 7.283, "b": 12.611, "c": 9.132, "beta": 105.56}, "sites": [["Rb", "4g", 0, 0.1664, 0], ["Sc", "4h", 0, 0.3319, 0.5], ["Zr", "2c", 0, 0, 0.5], ["Te", "4i", 0.271, 0, 0.3108], ["Te", "8j", 0.2315, 0.1645, 0.6906]]}}, "values": {"formation_energy_eV_per_atom": -1.359, "energy_above_hull_meV_per_atom": 1, "cohesive_energy_eV_per_atom": 4.19, "band_gap_eV": 0.65, "gap_is_direct": false, "least_direct_gap_eV": 1.1, "density_g_per_cm3": 4.73, "volume_Å3_per_atom": 35.64, "magnetic_order": "none", "formation_energy_with_spin_orbit_eV_per_atom": -1.352, "band_gap_with_spin_orbit_eV": 0.35, "least_direct_gap_with_spin_orbit_eV": 0.79, "dimensions_of_bonding": 3, "is_polar": false, "nearest_neighbours_Å": {"Zr–Te": 2.91, "Sc–Te": 2.93, "Rb–Te": 3.59}, "neighbours": {"Rb": "6 Te (2 at 3.59 and 4 at 3.60 Å)", "Sc": "6 Te (4 at 2.93 and 2 at 2.95 Å) [ScTe₆ octahedron]", "Zr": "6 Te (4 at 2.91 and 2 at 2.94 Å) [ZrTe₆ octahedron]", "Te1": "2 Sc at 2.93 Å, 1 Zr at 2.94 Å and 2 Rb at 3.59 Å", "Te2": "1 Zr at 2.91 Å, 2 Sc at 2.93 and 2.95 Å and 2 Rb at 3.60 Å"}, "lowest_mixture_of_other_formulas": [{"formula": "RbScTe2", "space_group": "R-3m", "share_of_atoms": 0.727, "formation_energy_eV_per_atom": -1.474, "structure_is_by_analogy": true}, {"formula": "ZrTe2", "space_group": "P-3m1", "share_of_atoms": 0.273, "formation_energy_eV_per_atom": -1.057, "structure_is_from": "the Materials Project"}], "energy_above_that_mixture_meV_per_atom": 1}, "notes_on_the_results": {"notes": ["With a gap as narrow as this crystal's, r²SCAN+rVV10 can put the wrong valley lowest, as it does in Ge.", "Through its 6 Te, Sc shares edges with 3 Sc and 3 Zr. Through its 6 Te, Zr shares edges with 6 Sc. That count leaves out Rb.", "The relaxed crystal is itself among the listed phases, one from Alexandria.", "No moments survive from a start with parallel spins.", "The band gap is indirect, from Γ to the zone-boundary point k = (0, 1, 0). The least direct gap lies at Γ. Here k is in the reciprocal axes of the conventional cell."], "on_the_method": {"known_error": "On compounds with a large volume per atom in our tests, it missed measured formation enthalpies by 0.06 eV per atom and volumes by 1.7% on average. Its competing phases and elements may have used any of our builds. Put on one zero, their energies agreed within 0.13 meV per atom in nine of ten, but about one magnetic run in fifty ended in another state."}}, "run_times": {"relaxation_and_ground_state": ["The learned potential PET-MAD, first guess at the structure, which DFT may not use (11 atoms): 14 s on 4 vCPUs (Intel Xeon).", "r²SCAN+rVV10 single point, 2 runs (11 atoms): 6 s (30 k-points) and 12 s (24 k-points, spin-polarised) on 4 vCPUs (AMD EPYC).", "r²SCAN+rVV10 single point (11 atoms, 128 k-points): 7 s on 16 vCPUs (AMD EPYC).", "r²SCAN+rVV10 relaxation, 2 runs (11 atoms): 8 s (100 k-points, 2 steps) and 11 s (48 k-points, 6 steps) on 16 vCPUs (AMD EPYC).", "r²SCAN+rVV10 single point with band energies, 2 runs (11 atoms, 80 k-points): 13 s (bands at 43 k-points) and 18 s (bands at 127 k-points) on 16 vCPUs.", "r²SCAN+rVV10+SOC single point with band energies, 2 runs (11 atoms, 30 k-points): 10 s (bands at 11 k-points) and 28 s (with a search for the band edges over many further k-points) on 16 vCPUs.", "Together these used 27 vCPU-minutes."]}}